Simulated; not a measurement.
{"formula": "Tl2CaMgBr6", "space_group": "R-3", "property": "orbital make-up of the electronic states", "method": {"name": "r²SCAN+rVV10, with Löwdin's projections of the states", "program": "our DFT code", "known_error": "In our tests on 61 crystals, our DFT code and VASP agreed within 0.05 eV on a centre and 1 point on a share nine times in ten, but another choice of orbitals often changes a share by 10 to 60% of itself, and typically moves a centre by 0.1 eV, or by 0.3 for an early metal's d and 0.7 for a metal's p."}, "notes": ["Our DFT code projects the states on free atoms' orbitals, made orthogonal by Löwdin's method, and our own script averages over energy, so counts and shares are approximate.", "A shell's centre is the mean energy of the middle 80% of its filled states, over all its element's atoms, and its marks are the means around their 10% and 90% points. Its count includes its share of the bonds, so a formally empty shell has one too.", "Energies are from the valence-band top, and states are counted down to −17 eV. A shell may have gaps between its marks, so its centre is a mean and needn't be a level. Weight in a distant band can pull a mark far out, and the centre too.", "The shares of the highest filled and the lowest empty state are means over any states that are degenerate with them. Those within 0.3 eV can differ, since a flatter band nearby can outweigh that state.", "The rest of the states lies in shells that aren't named, such as most elements' outer s, or in no orbital, as between the atoms. Most metals' empty p shells aren't projected on, so their neighbours' counts and shares take in part of that weight.", "The empty d shell of Ca is projected on for the shares, and not for the counts.", "The d shell of Ca is wide enough to take in part of the neighbours' states, so its weight in the filled states can be too high.", "These states are calculated without spin–orbit coupling, which would split Br 4p and Tl 6p.", "The remaining notes are on the crystal's structure and ground state.", "Without spin–orbit coupling, the gap in r²SCAN+rVV10 of a halide of Tl or Pb is typically about 10% too narrow.", "With spin–orbit coupling a gap in r²SCAN+rVV10 is usually too narrow, so it needn't be nearer the real one than the gap without."], "structure": {"cell": {"a": 7.707, "c": 18.125}, "sites": [["Tl", "6c", 0, 0, 0.2631], ["Ca", "3a", 0, 0, 0], ["Mg", "3b", 0, 0, 0.5], ["Br", "18f", 0.0169, 0.4344, 0.2494]], "relaxed_in": "r²SCAN+rVV10", "starting_structure": "a calculated one from the Alexandria database"}, "values": {"filled_shells": {"Tl 6s": {"electrons_per_atom": 2.0, "centre_eV": -3.25, "lower_mark_eV": -4.2, "upper_mark_eV": -0.3}, "Tl 6p": {"electrons_per_atom": 0.8, "centre_eV": null, "lower_mark_eV": null, "upper_mark_eV": -0.9}, "Br 4p": {"electrons_per_atom": 5.6, "centre_eV": -1.48, "lower_mark_eV": -3.1, "upper_mark_eV": -0.4}}, "shares_within_0.3_eV_of_the_valence_band_top_percent": {"Br 4p": 81, "Tl 6s": 17, "Ca 3d": 1, "Tl 6p": 1, "the rest": 1}, "shares_within_0.3_eV_of_the_conduction_band_bottom_percent": {"Tl 6p": 82, "Ca 3d": 4, "Br 4p": 4, "the rest": 9}, "shares_of_the_highest_filled_state_percent": {"Br 4p": 81, "Tl 6s": 17, "Ca 3d": 1, "Tl 6p": 1, "the rest": 1}, "shares_of_the_lowest_empty_state_percent": {"Tl 6p": 91, "Br 4p": 1, "Tl 6s": 1, "the rest": 8}}, "ground_state": {"method": "r²SCAN+rVV10", "program": "our DFT code", "energy_above_hull_meV_per_atom": 38, "magnetic_order": "none"}, "notes_on_the_results": {"notes": ["Part of Tl 6p lies far down, among the s bands, which pull its lower mark down to −13.8 eV, and can pull its centre too, which comes out at −3.67 eV, so neither is given as a value.", "The remaining notes are on the crystal's structure and ground state.", "The crystal's relaxation began in space group R3 with 10 atoms in the primitive cell, and ended within 0.03 Å of the higher symmetry of space group R-3."]}, "run_times": {"this_property": ["Our DFT code, r²SCAN+rVV10 single point with density of states, 2 runs (10 atoms, 4×4×4 k-mesh, 9×9×9 k-mesh for the density of states): 26 to 37 s each on 16 vCPUs (Intel Xeon).", "Of these, the runs added for the analysis of the shells (methods run: r²SCAN+rVV10) used 9.9 vCPU-minutes.", "Of these, the runs added for the analysis of the band edges (methods run: r²SCAN+rVV10) used 6.9 vCPU-minutes.", "A calculation may also rest on runs that weren't added for it."]}}